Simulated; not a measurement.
{"formula": "K3AmF8", "space_group": "I4/mmm", "property": "effective masses", "method": {"name": "r²SCAN without spin–orbit coupling or phonons, as the bare bands' conductivity masses, averaged over each edge's carriers at 300 K", "program": "The DFT code and BoltzTraP2 26.3.1"}, "notes": ["A carrier's mass is the harmonic mean over directions.", "The distance to the next band is the least at one k-point, among the states within 0.1 eV of the edge.", "A density-of-states mass is that of one band with both spins which would hold as many carriers.", "The moments are held in their order, which a real crystal may have lost at 300 K. Another order, even of nearly the same energy, can halve or double a heavy mass.", "Values are capped at 50 mₑ. A heavier mass is only rough, and the interpolation's noise can make it far too light.", "In reality an actinide's 5f bands are much changed by spin–orbit coupling and by correlation, which are left out, so the figures for any edge that is made of them are only a rough guide.", "Coordinates of k are in the reciprocal axes of the conventional cell.", "The remaining notes are on the crystal's structure and ground state.", "Nearly all the compounds of Am from which the hull is built are copies of like elements' compounds, so a missing competing phase is likelier than usual.", "A partly filled 5f shell has several states in r²SCAN, and a calculation can end in one that is up to 0.1 eV per atom above the lowest, with another gap and another ranking of the magnetic orders. In our tests against measurement, r²SCAN bound trivalent americium too weakly, by about 0.8 eV for each Am atom, and tetravalent by 0.4. So it can make americium divalent where it really isn't.", "r²SCAN puts the filled 5f levels of americium too high and the empty ones too low, so the real gap may be much wider than r²SCAN's, as it was by 1.5 to 2 eV in our tests of three dioxides.", "r²SCAN can choose the wrong magnetic order, or give one to a crystal that really has none."], "caution": "Some of these results are doubtful; see the notes after them.", "structure": {"cell": {"a": 5.861, "c": 11.793}, "sites": [["K", "2a", 0, 0, 0], ["K", "4d", 0, 0.5, 0.25], ["Am", "2b", 0, 0, 0.5], ["F", "16m", 0.213, 0.213, 0.3912]], "relaxed_in": "r²SCAN", "starting_structure": "a guess, made by putting other elements into another crystal's structure, with its cell estimated from like compounds, by learned potentials and a fit to DFT's volumes"}, "values": {"electron_mass_mₑ": 26, "electron_masses_by_direction_mₑ": {"in the ab plane": 18, "along c": "over 50"}, "electron_density_of_states_mass_mₑ": 17, "effective_density_of_conduction_states_at_300_K_per_cm3": 1.7e+21, "conduction_bottom_at": "zone-boundary point k = (0.5, 0, 0.5)", "distance_to_the_next_conduction_band_of_its_spin_eV": 0.0, "distance_to_the_conduction_bottom_of_the_other_spin_eV": 1.39, "hole_mass_mₑ": 13, "hole_masses_by_direction_mₑ": {"in the ab plane": 26, "along c": 6.3}, "hole_density_of_states_mass_mₑ": 9.9, "effective_density_of_valence_states_at_300_K_per_cm3": 7.8e+20, "valence_top_at": "Γ", "distance_to_the_next_valence_band_of_its_spin_eV": 0.53, "distance_to_the_valence_top_of_the_other_spin_eV": 0.63}, "ground_state": {"method": "r²SCAN", "program": "dft", "energy_above_hull_meV_per_atom": 0, "magnetic_order": "ferromagnetic", "kind_of_order_is_decided_in_this_method": false}, "notes_on_the_results": {"notes": ["Electrons, whose edge lies at the zone-boundary point k = (0.5, 0, 0.5): 17.5 mₑ in the ab plane and 860 along c, with a harmonic mean of 25.9. Their density-of-states mass, that of one band with both spins which would hold as many carriers as all their valleys do, is 16.5 mₑ. At the edge's own wavevector, the next band of its spin lies 0.09 eV higher. Among the states within 0.1 eV of the edge, that vertical distance falls to zero. The other spin's edge lies about 1.39 eV higher.", "The gap of these bands, 0.95 eV, is well under HSE06's, 2.46, so their edges may be other states than the real ones, or have other shapes.", "The remaining notes are on the crystal's structure and ground state.", "The ground state's moments on americium are the spins alone, without the orbital moments that spin–orbit coupling brings. The real moments on americium, and their order, may be quite different, or they may vanish.", "The magnetic order is undecided, since the lowest states are too close to rank with confidence.", "The gap depends on the order: in r²SCAN and on the same k-points, another state, with opposed spins and no net moment, has a gap that is 0.05 eV wider."], "on_the_method": {"known_error": "We have no test on magnets or on bands as narrow as its electrons' and holes', whose masses depend strongly on the functional, and whose real carriers often hop as small polarons."}}, "run_times": {"this_property": ["r²SCAN single point with band energies, 4 runs (12 atoms, 256 k-points, spin-polarised): from 11 s (bands at 30 k-points) to 33 s (bands at 320 k-points) on 16 vCPUs (AMD EPYC), summing to 97 s.", "r²SCAN single point with band energies, 2 runs (12 atoms, 256 k-points, spin-polarised): 27 s (bands at 3 k-points) and 34 s (bands at 1 k-point) on 4 vCPUs (AMD EPYC).", "BoltzTraP2, band interpolation and Boltzmann transport (12 atoms, 3 bands, 164 irreducible k-points): 3 s on 4 vCPUs (AMD EPYC).", "Together these used 30 vCPU-minutes."]}}